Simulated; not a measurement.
{"formula": "NiFePa2O8", "space_group": "I-4", "property": "refractive index and optical absorption", "method": {"name": "r²SCAN+U by independent particles, moved to HSE06's gap, without excitons, local fields, phonons or spin–orbit coupling", "program": "dft", "known_error": "We have no test on magnets, and in our tests on 54 other crystals with direct gaps over 1.2 eV, it missed the refractive index measured below the gap by 3% on average."}, "notes": ["In a magnet one shift for all transitions is crude, and those within an ion's own shell, which colour many such crystals, are missing. If p, d or f levels of Pa form a band edge, spin–orbit coupling mixes them, which can brighten a weak or forbidden transition, though not one that parity forbids, and can shrink the spread between polarisations. r²SCAN+U misplaces the f levels of Pa, so the transitions from or to them are unreliable.", "Spin–orbit coupling, which is left out, narrows the band gap by an estimated 0.05 eV, and may move the onsets by as much.", "The onsets share the error of HSE06's gap. In our tests on 44 magnetic insulators of 3d metals, HSE06 missed the measured gap, mostly an edge of absorption, by 0.7 eV on average, and was usually too wide.", "The remaining notes are on the crystal's structure and ground state.", "Few compounds of Pa have been made, so a missing competing phase is likelier than usual.", "In our tests on oxides, the gap in r²SCAN with a U missed measured ones by 0.5 eV on average, and was about as often too wide as too narrow.", "r²SCAN+U can choose the wrong magnetic order, or give one to a crystal that really has none."], "values": {"refractive_index_at_long_wavelengths": 2.39, "electronic_permittivity": 5.69, "refractive_index_at_589_nm": 2.55, "refractive_index_at_589_nm_by_polarisation": {"across c": 2.58, "along c": 2.5}, "birefringence_at_long_wavelengths": 0.041, "birefringence_at_589_nm": 0.075, "abbe_number": null, "onset_of_direct_absorption_at_1_per_μm_eV": 2.67, "onset_above_band_gap_eV": 0.2, "onset_of_direct_absorption_at_10_per_μm_eV": 2.84, "direct_absorption_at_589_nm_per_μm": 0, "efficiency_of_an_ideal_solar_cell_0.5_μm_thick_by_direct_absorption_percent": 9.3}, "structure": {"cell": {"a": 5.121, "c": 10.948}, "sites": [["Ni", "2a", 0, 0, 0], ["Fe", "2c", 0, 0.5, 0.25], ["Pa", "2b", 0, 0, 0.5], ["Pa", "2d", 0, 0.5, 0.75], ["O", "8g", 0.1774, 0.2274, 0.3348], ["O", "8g", 0.1779, 0.7365, 0.9153]], "relaxed_in": "r²SCAN+U (U = 2.4 eV on Ni and 2.5 eV on Fe)", "starting_structure": "a calculated one from the Alexandria database"}, "ground_state": {"method": "r²SCAN+U", "program": "dft", "energy_above_hull_meV_per_atom": 92, "magnetic_order": "ferrimagnetic"}, "notes_on_the_results": {"notes": ["Every transition is moved up by 1.16 eV, which makes the least direct gap 2.55 eV, as in HSE06. The band gap in HSE06 is 2.47 eV, and without phonons nothing is absorbed between the two.", "The transition across r²SCAN+U's least direct gap, at Γ, is weak: its Kane energy 2|p|²/m is 0.12 eV, as a mean over polarisations (0.18 across c and 0.00 along c). That is summed over the 2 transitions within about 0.03 eV of the lowest. The first transition at that point whose mean Kane energy is 1 eV or more lies 2.28 eV higher.", "Some polarisation reaches 1 per μm at 2.62 eV, and at 2.77 eV all of them do, a spread of 0.15 eV. By axis, it is first reached at 2.62 eV across c and 2.77 eV along c.", "Up to 10 eV, the mean ε₂, smoothed by 0.1 eV, has peaks of 2.6 at 3.2 eV and 7.5 at 5.4 eV.", "The mean index rises by 0.2163 from 656 to 486 nm, for an Abbe number of 7.2, which doesn't count, since the crystal absorbs at or near those wavelengths.", "Sunlight (AM1.5G) offers 6.6 mA/cm² above the band gap of 2.47 eV, of which a film 500 nm thick on a mirror, with no reflection at its front, absorbs 4.7 by direct transitions. With only the radiative loss of a perfect absorber with that gap, a film's efficiency would be 9.3%."]}, "run_times": {"this_property": ["HSE06 single point with band energies (12 atoms, 4×4×4 k-mesh, bands at 1 k-point, spin-polarised): 98 s on 16 vCPUs (Intel Xeon).", "r²SCAN+U single point with independent-particle optics, 2 runs (12 atoms, 256 k-points, spin-polarised): 54 s (1 k-point for the optics, 50 empty bands) and 8.0 min (68 empty bands, k·p interpolation between the k-points) on 4 vCPUs (AMD EPYC).", "Together these used 62 vCPU-minutes."]}}